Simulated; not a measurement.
{"formula": "Bi3O4Cl", "space_group": "P4/mmm", "property": "relaxed structure and ground state", "method": {"name": "vdW-DF-cx", "program": "VASP 6.6.1", "in_general": "The crystal is relaxed with density functional theory in VASP, a plane-wave PAW code, using vdW-DF-cx, a nonlocal van der Waals functional, with spin. DFT starts from a learned potential's guess (PET-MAD or PET-OMat) where that lies near the starting structure, and from the starting structure too where the guess goes far. A few collinear magnetic orders are tried wherever a moment survives, and the relaxation keeps the starting symmetry unless such an order lowers it. All this is at 0 K, for perfectly ordered crystals, without zero-point energy, spin–orbit coupling or a Hubbard U. VASP gives the energies, forces and stresses, and our own optimiser moves the atoms and the cell, with the stress corrected for the finite cutoff.", "caveats": ["Spin–orbit coupling, which is left out, may narrow or close this gap. In our tests on 266 insulators with bismuth, pooled over methods from PBE and r²SCAN to hybrids and G₀W₀, it took 0.45 eV off the gap in the median, and up to 1.7."]}, "structure": {"cell": {"a": 3.921, "c": 8.971}, "sites": [["Bi", "1a", 0, 0, 0], ["Bi", "2h", 0.5, 0.5, 0.2878], ["O", "4i", 0, 0.5, 0.1658], ["Cl", "1b", 0, 0, 0.5]], "relaxed_in": "vdW-DF-cx", "starting_structure": "a measured one from the Crystallography Open Database", "before_relaxation": {"space_group": "C2/c", "cell": {"a": 19.281, "b": 5.648, "c": 5.695, "beta": 105.65}, "sites": [["Bi", "4e", 0, 0.7075, 0.25], ["Bi", "8f", 0.1466, 0.2078, 0.4332], ["O", "8f", 0.0651, 0.4337, 0.4794], ["O", "8f", 0.0931, 0.0381, 0.1074], ["Cl", "4c", 0.25, 0.25, 0]]}}, "values": {"volume_Å3_per_atom": 17.24, "density_g_per_cm3": 8.75, "formation_energy_eV_per_atom": -1.348, "band_gap_eV": 0.76, "least_direct_gap_eV": 1.47, "magnetic_order": "none"}, "measured": ["The calculation began from the structure of COD 8101670 (Zeitschrift für Kristallographie - New Crystal Structures 213, 695, 1998)."], "notes_on_the_results": {"notes": ["Relaxed Bi₃O₄Cl: space group P4/mmm, 8 atoms in the primitive cell, 17.24 Å³ per atom, 8.75 g/cm³", "The crystal began in space group C2/c with 16 atoms in the primitive cell, and ended within 0.03 Å of this higher symmetry.", "Neighbours: Bi1 has 8 O at 2.46 Å [BiO₈ cube]. Bi2 has 4 O at 2.25 Å and 4 Cl at 3.36 Å. O has 4 Bi (2 at 2.25 and 2 at 2.46 Å). Cl has 8 Bi at 3.36 Å. The shortest Bi–Bi distance is 3.79 Å.", "DFT ends in this structure from a learned potential's guess, which lay near the starting structure.", "Formation energy: −1.348 eV per atom, from rhombohedral Bi (space group R-3m), O₂ molecules and Cl₂ molecules.", "Magnetism: no moments survive from a start with parallel spins.", "Band gap (vdW-DF-cx): 0.76 eV, indirect, from R to Γ. The least direct gap is 1.47 eV, at Γ. Spin–orbit coupling, which is left out, may narrow or close this gap. In our tests on 266 insulators with bismuth, pooled over methods from PBE and r²SCAN to hybrids and G₀W₀, it took 0.45 eV off the gap in the median, and up to 1.7."]}, "run_times": {"this_calculation": ["VASP, vdW-DF-cx single point (16 atoms, 20 k-points, spin-polarised, light settings): 76 s on 32 vCPUs (AMD EPYC).", "VASP, vdW-DF-cx single point (8 atoms, 32 k-points, spin-polarised, light settings): 38 s on 16 vCPUs (Intel Xeon).", "The learned potential PET-OMat, finite-difference Hessian to precondition DFT's relaxation, 5 runs: from 7 s (8 atoms) to 10 s (16 atoms) on 4 vCPUs (Intel Xeon), summing to 43 s.", "VASP, vdW-DF-cx relaxation, 3 runs (16 atoms): from 2.9 min (36 k-points, 3 steps) to 13 min (20 k-points, 15 steps) on 32 vCPUs, summing to 20 min.", "VASP, vdW-DF-cx relaxation, 2 runs (8 atoms, 3 steps): 1.8 min (72 k-points) and 2.4 min (144 k-points) on 16 vCPUs (AMD EPYC).", "VASP, vdW-DF-cx single point with band energies (8 atoms, 144 k-points, bands at 116 k-points): 1.7 min on 16 vCPUs (AMD EPYC).", "Together these used 13 vCPU-hours."]}}